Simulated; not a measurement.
{"formula": "BaSrTi2N4", "space_group": "P4mm", "property": "spin–orbit splittings at the band edges", "method": {"name": "r²SCAN with spin–orbit coupling", "program": "dft", "known_error": "In our tests on 11 semiconductors with no atom heavier than tellurium, r²SCAN's split-off energies were typically 5% under the measured ones (in Carrier and Wei, arXiv:cond-mat/0403409), while its gaps are usually too narrow, and its spin splittings have had only one test against measurement (Sakano et al., arXiv:1205.3005)."}, "notes": ["The bands, and so the gap, were made self-consistent with spin–orbit coupling, with no atom moved.", "The remaining notes are on the crystal's structure and ground state.", "The gap in r²SCAN is typically 20 to 30% too narrow, by our tests."], "structure": {"cell": {"a": 3.935, "c": 7.887}, "sites": [["Ba", "1a", 0, 0, 0], ["Sr", "1b", 0.5, 0.5, 0.3329], ["Ti", "1a", 0, 0, 0.5777], ["Ti", "1b", 0.5, 0.5, 0.743], ["N", "1a", 0, 0, 0.3464], ["N", "1b", 0.5, 0.5, 0.973], ["N", "2c", 0.5, 0, 0.6579]], "relaxed_in": "r²SCAN", "starting_structure": "a calculated one from the Open Quantum Materials Database"}, "values": {"r²SCAN_gap_without_the_coupling_eV": 1.12, "r²SCAN_gap_with_the_coupling_eV": 1.09, "valence_top_at": "M", "conduction_bottom_at": "Γ", "valence_spin_splitting_meV": 0, "valence_spin_splitting_coefficient_α_eV_Å": "under 0.05", "conduction_spin_splitting_meV": 0, "conduction_spin_splitting_coefficient_α_eV_Å": "under 0.05"}, "ground_state": {"method": "r²SCAN", "program": "dft", "energy_above_hull_meV_per_atom": 14, "magnetic_order": "none"}, "notes_on_the_results": {"notes": ["Without the coupling, neither edge is a threefold level that lies clear of the other bands, so no split-off energy is given.", "Spins at the valence edge: the band's two branches lie within 1 meV of each other. Near M they have no splitting that is linear in k, or one with a coefficient under 0.05 eV Å. The fit gives about 0.005, which is too small to be resolved here.", "Spins at the conduction edge: the band's two branches lie within 1 meV of each other. Near Γ they have no splitting that is linear in k, or one with a coefficient under 0.05 eV Å."]}, "run_times": {"this_property": ["r²SCAN+SOC single point with band energies (8 atoms, 64 k-points, with a search for the band edges over many further k-points): 20 s on 16 vCPUs (AMD EPYC)."]}}